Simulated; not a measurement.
{"formula": "Rh14IrPt", "space_group": "Amm2", "property": "relaxed structure and formation energy", "method": {"name": "r²SCAN", "program": "dft", "known_error": "On alloys and other crystals with few anions or none in our tests, it missed measured formation enthalpies by 0.05 eV per atom and volumes by 1.5% on average. Its competing phases and elements may have used any of our builds. Put on one zero, their energies agreed within 0.13 meV per atom in nine of ten, but about one magnetic run in fifty ended in another state."}, "notes": ["A learned potential took the relaxation's first steps, and DFT finished it. No distortion of lower symmetry was looked for, except any that an order of spins or orbitals brings, so the crystal may be unstable against one.", "The values with spin–orbit coupling rest on a further run, with no atom moved. All the others leave it out.", "The hull is built from a list of measured and predicted phases of these elements, in the same method. Most of those were relaxed by a learned potential and then loosely by DFT, which in a few left the potential's cell as it was.", "In our tests the cohesive energies of 22 transition metals missed by 0.4 eV per atom on average, and a compound carries its elements' errors in proportion.", "The states at the Fermi level are averaged over about 0.1 eV.", "A label such as Rh1 counts that element's sites, in the structure's order.", "The formation energy is relative to fcc Rh, fcc Ir and fcc Pt.", "Our list of phases has no other structure of this formula, so none was compared."], "values": {"formation_energy_eV_per_atom": 0.019, "energy_above_hull_meV_per_atom": 33, "cohesive_energy_eV_per_atom": 5.54, "band_gap_eV": 0.0, "states_at_fermi_level_per_eV_per_atom": 1.37, "unenhanced_sommerfeld_coefficient_mJ_per_K2_per_mol_of_atoms": 3.23, "density_g_per_cm3": 13.68, "volume_Å3_per_atom": 13.87, "magnetic_order": "none", "formation_energy_with_spin_orbit_eV_per_atom": 0.016, "band_gap_with_spin_orbit_eV": 0.0, "states_at_fermi_level_with_spin_orbit_per_eV_per_atom": 1.37, "dimensions_of_bonding": 3, "is_polar": true, "nearest_neighbours_Å": {"Rh–Rh": 2.67, "Rh–Ir": 2.69, "Rh–Pt": 2.69}, "neighbours": {"Rh1, Rh2 and Rh5": "12 Rh at 2.67 to 2.70 Å [anticuboctahedron]", "Rh3": "11 Rh at 2.67 to 2.72 Å and 1 Pt at 2.73 Å [cuboctahedron]", "Rh4": "11 Rh (2 at 2.69, 7 at 2.70 and 2 at 2.71 Å) and 1 Ir at 2.69 Å [cuboctahedron]", "Rh6": "8 Rh at 2.69 to 2.72 Å, 2 Pt at 2.69 and 2.70 Å and 2 Ir at 2.70 Å [anticuboctahedron]", "Rh7": "10 Rh at 2.67 to 2.72 Å, 1 Ir at 2.70 Å and 1 Pt at 2.72 Å [cuboctahedron]", "Ir": "10 Rh (2 at 2.69 and 8 at 2.70 Å) and 2 Pt at 2.70 Å [anticuboctahedron]", "Pt": "10 Rh at 2.69 to 2.73 Å and 2 Ir at 2.70 Å [anticuboctahedron]"}, "lowest_mixture_of_other_formulas": [{"formula": "Rh6IrPt", "space_group": "P4/mmm", "share_of_atoms": 0.5, "formation_energy_eV_per_atom": -0.029, "structure_is_from": "OQMD"}, {"formula": "Rh", "share_of_atoms": 0.5}], "energy_above_that_mixture_meV_per_atom": 33}, "structure": {"cell": {"a": 8.811, "b": 5.392, "c": 9.34}, "sites": [["Rh", "2a", 0, 0, 0], ["Rh", "2a", 0, 0, 0.5001], ["Rh", "4c", 0.2463, 0, 0.1658], ["Rh", "4c", 0.2502, 0, 0.6672], ["Rh", "4d", 0, 0.2498, 0.7499], ["Rh", "4e", 0.5, 0.2496, 0.5833], ["Rh", "8f", 0.2482, 0.2478, 0.9169], ["Ir", "2b", 0.5, 0, 0.8334], ["Pt", "2b", 0.5, 0, 0.3334]], "relaxed_in": "r²SCAN", "before_relaxation": {"source": "a calculated one from the Alexandria database", "space_group": "Amm2", "cell": {"a": 8.918, "b": 5.443, "c": 9.432}, "sites": [["Rh", "2a", 0, 0, 0], ["Rh", "2a", 0, 0, 0.5002], ["Rh", "4c", 0.2465, 0, 0.1659], ["Rh", "4c", 0.2505, 0, 0.6672], ["Rh", "4d", 0, 0.2497, 0.75], ["Rh", "4e", 0.5, 0.2499, 0.5833], ["Rh", "8f", 0.2486, 0.248, 0.9168], ["Ir", "2b", 0.5, 0, 0.8333], ["Pt", "2b", 0.5, 0, 0.3333]]}}, "notes_on_the_results": {"notes": ["No lower state came from starting with parallel or opposed spins."]}, "run_times": {"relaxation_and_ground_state": ["The learned potential PET-MAD, first guess at the structure, which DFT may not use (16 atoms): 13 s on 4 vCPUs (Intel Xeon).", "r²SCAN single point, 2 runs (16 atoms): 43 s (144 k-points, light settings) and 53 s (48 k-points, spin-polarised) on 4 vCPUs (Intel Xeon).", "r²SCAN single point, 22 runs (16 atoms): from 9 s (144 k-points, spin-polarised, light settings) to 53 s (1,080 k-points) on 16 vCPUs, summing to 9.0 min.", "r²SCAN relaxation, 2 runs (16 atoms): 48 s (180 k-points, 5 steps) and 85 s (1,080 k-points, 4 steps) on 16 vCPUs (Intel Xeon).", "r²SCAN single point with band energies (16 atoms, 240 k-points, bands at 188 k-points): 19 s on 16 vCPUs (AMD EPYC).", "r²SCAN single point with density of states (16 atoms, 108 k-points, 864-point k-mesh for the density of states): 13 s on 16 vCPUs (AMD EPYC).", "r²SCAN+SOC single point with density of states (16 atoms, 108 k-points, 864-point k-mesh for the density of states): 2.5 min on 16 vCPUs (Intel Xeon).", "Together these used 3.9 vCPU-hours."]}}